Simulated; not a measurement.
{"formula": "Sr4SbAsO", "space_group": "I4mm", "property": "point defect", "of": {"defect": "C on As's site"}, "method": {"name": "DD-RSH-CAM supercell at one k-point, with the atoms held where r²SCAN+rVV10 left them after a search in PBEsol, and corrected for its size", "program": "VASP 6.6.1, with our DFT code for the band gap and the permittivities, and pydefect 0.10.1 for the correction", "known_error": "Four deep acceptors' levels were 0.4 to 1.2 eV deeper than measured."}, "notes": ["Charges from +3 to −1 were calculated, in a supercell of 56 atoms whose images lie 9.7 Å apart. There, at one mean-value k-point, away from Γ, VASP relaxed 19 defect structures with PBEsol, and then, with r²SCAN+rVV10, the best at each charge that the defect held. A relaxation stops, often at its first step in the second functional, once it is predicted to gain under 4 meV more in the first or 8 meV in the second, and that gain is counted. One that runs out of steps may have up to 50 meV left. The size correction (after Kumagai and Oba) uses a static permittivity of 14 to 21 by axis.", "VASP then ran DD-RSH-CAM on four of the defect's structures and on the perfect cell, with the atoms held. Those are the states that were stable in r²SCAN or might become so, and the hybrid hasn't tested any other charge. The valence-band top is the perfect cell's highest level, moved by r²SCAN's step from its k-point to the true top, and the gap of 2.0 eV is DD-RSH-CAM's by our DFT code. These values leave out spin–orbit coupling, which narrows the ground state's gap by 0.13 eV. DD-RSH-CAM's share of exact exchange falls from 100% at short range to 14% at long range, which is the inverse of the crystal's electronic permittivity, and is half way between at 0.4 Å.", "Each charge's spin was chosen at a k-point that splits degenerate levels, and in PBEsol unless another came close there, so a higher one may be the true one. Only the nearest neighbours are listed, so longer bonds may be left out.", "In our tests on nine oxides of Zn, Cd or main-group metals, DD-RSH-CAM's gap was always wider than the measured one, by 0.7 eV on average. So this gap may be too wide, and levels may lie nearer one edge or both than is given.", "The remaining notes are on the crystal's structure and ground state.", "The gap in r²SCAN+rVV10 is typically 20 to 30% too narrow, by our tests.", "With spin–orbit coupling a gap in r²SCAN+rVV10 is usually too narrow, so it needn't be nearer the real one than the gap without."], "structure": {"cell": {"a": 4.871, "c": 17.063}, "sites": [["Sr", "2a", 0, 0, 0], ["Sr", "2a", 0, 0, 0.3498], ["Sr", "4b", 0, 0.5, 0.1608], ["Sb", "2a", 0, 0, 0.8039], ["As", "2a", 0, 0, 0.5317], ["O", "2a", 0, 0, 0.1465]], "relaxed_in": "r²SCAN+rVV10", "starting_structure": "a calculated one, made by putting other elements into a structure from the Materials Project or the Crystallography Open Database and relaxing it with the learned potential PET-OMat"}, "values": {"host_band_gap_eV": 1.95, "stable_charges": [2, 1, 0, -1], "transition_levels": [{"charges": "+2/+1", "above_valence_band_eV": 0.37, "below_conduction_band_eV": 1.58}, {"charges": "+1/0", "above_valence_band_eV": 0.86, "below_conduction_band_eV": 1.09}, {"charges": "0/-1", "above_valence_band_eV": 1.26, "below_conduction_band_eV": 0.69}]}, "ground_state": {"method": "r²SCAN+rVV10", "program": "our DFT code", "energy_above_hull_meV_per_atom": 0, "magnetic_order": "none"}, "notes_on_the_results": {"notes": ["As the Fermi level rises through the gap, the defect's charge goes from +2 to +1, then 0, then −1. (+2/+1) lies 0.37 eV above the valence-band top and 1.58 eV below the conduction-band bottom. (+1/0) lies 0.86 eV above the valence-band top and 1.09 eV below the conduction-band bottom. (0/−1) lies 1.26 eV above the valence-band top and 0.69 eV below the conduction-band bottom.", "Counting from the valence-band top, the study from r²SCAN+rVV10's energies, in HSE06's gap of 1.7 eV, has (+2/+1) at 0.02 eV; (+1/0) at 0.42 eV; (0/−1) at 0.94 eV. That puts (+2/+1) 1.72 eV, (+1/0) 1.32 eV and (0/−1) 0.80 eV below HSE06's conduction-band bottom.", "At a charge of −1, it has 5 Sr at 2.71 to 2.79 Å, where As had 9 Sr at 3.11 to 3.49 Å (of which 4 Sr are now 3.69 to 3.76 Å away), and lies 0.4 Å off the site, and one Sr atom has moved 0.8 Å towards the defect's site. At a charge of 0, with one unpaired electron and 78% of the atoms' spin on one C, it has 6 Sr at 2.68 to 3.68 Å, where As had 9 Sr at 3.11 to 3.49 Å (of which 3 Sr are now 3.73 to 3.77 Å away). At a charge of +1, with two unpaired electrons and 85% of the atoms' spin on one C, it has 6 Sr at 2.97 to 3.65 Å, where As had 9 Sr at 3.11 to 3.49 Å (of which 3 Sr are now 3.80 to 3.87 Å away), and lies 0.3 Å off the site. At a charge of +2, with three unpaired electrons and 84% of the atoms' spin on one C, it has 5 Sr at 3.06 to 3.49 Å, where As had 9 Sr at 3.11 to 3.49 Å (of which 4 Sr are now 3.84 Å away), and lies 0.4 Å off the site."]}, "run_times": {"this_property": ["Our DFT code, r²SCAN DFPT permittivity and Born charges with their ground state (7 atoms, 72 k-points, 486-point k-mesh for the density and further k-points of its own for the field's response): 2.5 min on 4 vCPUs (AMD EPYC).", "Our DFT code, RPA@r²SCAN dielectric matrix at one q-point with its ground state (7 atoms, 9 k-points, 844 empty bands, 150 eV screening cutoff): 44 s on 16 vCPUs (Intel Xeon).", "Our DFT code, DD-RSH-CAM single point (7 atoms, 72 k-points): 34 s on 16 vCPUs (Intel Xeon).", "Our DFT code, r²SCAN single point, 2 runs (7 atoms): 9 s (75 k-points) and 14 s (243 k-points) on 4 vCPUs (AMD EPYC).", "Our DFT code, r²SCAN single point with band energies, 6 runs (7 atoms, 75 k-points): from 7 s (bands at 6 k-points) to 19 s (bands at 50 k-points) on 4 vCPUs (AMD EPYC), summing to 62 s.", "Our DFT code, HSE06 single point (7 atoms, 72 k-points): 33 s on 16 vCPUs (AMD EPYC).", "Our DFT code, r²SCAN single point with band energies (7 atoms, 147 k-points, bands at 4 k-points): 13 s on 4 vCPUs (Intel Xeon).", "Our DFT code, r²SCAN DFPT Γ-point phonons, permittivity and Born charges with their ground state (7 atoms, 72 k-points, 576-point k-mesh for the density and further k-points of its own for the field's response): 1.9 min on 16 vCPUs (Intel Xeon).", "pydefect, finite-size charge corrections, 23 runs: 2 to 3 s each on 4 vCPUs, summing to 51 s.", "Its runs, timed or not, include those on the perfect crystal, and the semilocal search for the defect's structures."]}}